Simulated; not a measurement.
{"formula": "C14H17N3O3", "space_group": "P-1", "property": "electric field gradients and quadrupole couplings", "method": {"name": "r²SCAN+rVV10", "program": "dft", "known_error": "In our tests on 74 crystals, 83 quadrupole couplings of various elements lay typically 10% from the measured ones, and within 25% four times in five, though small ones can be far off."}, "notes": ["The gradients are for atoms at rest. Vzz is the tensor's principal value of largest size. A coupling is the size of eQVzz/h, for the isotope's tabulated quadrupole moment Q (Stone, IAEA, INDC(NDS)-0833, 2021). A site's number counts its element's sites in the structure's order.", "Our tests had no ²H, and no ¹⁴N in a molecule. Where water or a CH₃, NH₃ or NH₄ group turns, a measured coupling is an average, and can be far smaller."], "caution": "Some of these results are doubtful; see the notes after them.", "structure": {"cell": {"a": 6.99, "b": 9.62, "c": 10.08, "alpha": 68.04, "beta": 78.22, "gamma": 79.71}, "sites": [["C", "2i", -0.0196, 0.3006, 0.4382], ["C", "2i", 0.0605, 0.0247, 0.663], ["C", "2i", 0.1329, 0.9067, 0.3469], ["C", "2i", 0.1032, 0.8837, 0.7829], ["C", "2i", 0.1683, 0.7714, 0.4575], ["C", "2i", 0.1583, 0.282, 0.8736], ["C", "2i", 0.1819, 0.6289, 0.0286], ["C", "2i", 0.1718, 0.2331, 0.4479], ["C", "2i", 0.2113, 0.0972, 0.5583], ["C", "2i", 0.2799, 0.6973, 0.1083], ["C", "2i", 0.3021, 0.6418, 0.8818], ["C", "2i", 0.3156, 0.8606, 0.0197], ["C", "2i", 0.3102, 0.8084, 0.7922], ["C", "2i", 0.4178, 0.8799, 0.8656], ["H", "2i", 0.0514, 0.594, 0.6471], ["H", "2i", 0.1228, 0.1999, 0.8332], ["H", "2i", 0.1223, 0.4236, 0.0655], ["H", "2i", 0.1595, 0.3913, 0.7873], ["H", "2i", 0.1907, 0.6877, 0.2132], ["H", "2i", 0.1759, 0.9336, 0.0166], ["H", "2i", 0.2525, 0.9597, 0.2684], ["H", "2i", 0.2354, 0.5867, 0.8284], ["H", "2i", 0.3042, 0.2458, 0.9049], ["H", "2i", 0.2898, 0.2889, 0.369], ["H", "2i", 0.3627, 0.0485, 0.5646], ["H", "2i", 0.3893, 0.82, 0.6839], ["H", "2i", 0.4041, 0.8993, 0.0738], ["H", "2i", 0.4192, 0.6271, 0.131], ["H", "2i", 0.4249, 0.9998, 0.8026], ["H", "2i", 0.4504, 0.5856, 0.8965], ["H", "2i", 0.4305, 0.175, 0.1332], ["O", "2i", 0.1627, 0.4784, 0.1186], ["O", "2i", 0.4076, 0.6003, 0.5784], ["O", "2i", 0.4958, 0.7461, 0.3583], ["N", "2i", 0.0191, 0.2933, 0.9998], ["N", "2i", 0.0423, 0.1632, 0.1166], ["N", "2i", 0.3716, 0.7007, 0.4652]], "relaxed_in": "r²SCAN+rVV10", "starting_structure": "a measured one from the Crystallography Open Database"}, "values": {"sites": {"C1": {"Vzz_1e21_V_per_m2": 3.2, "asymmetry": 0.28}, "C2": {"Vzz_1e21_V_per_m2": 2.63, "asymmetry": 0.28}, "C3": {"Vzz_1e21_V_per_m2": 3.17, "asymmetry": 0.26}, "C4": {"Vzz_1e21_V_per_m2": 1.73, "asymmetry": 0.31}, "C5": {"Vzz_1e21_V_per_m2": -3.13, "asymmetry": 0.67}, "C6": {"Vzz_1e21_V_per_m2": 3.0, "asymmetry": 0.13}, "C7": {"Vzz_1e21_V_per_m2": -3.18, "asymmetry": 0.82}, "C8": {"Vzz_1e21_V_per_m2": 3.17, "asymmetry": 0.04}, "C9": {"Vzz_1e21_V_per_m2": 3.09, "asymmetry": 0.17}, "C10": {"Vzz_1e21_V_per_m2": -0.57, "asymmetry": 0.91}, "C11": {"Vzz_1e21_V_per_m2": -0.6, "asymmetry": 0.15}, "C12": {"Vzz_1e21_V_per_m2": 0.6, "asymmetry": 0.94}, "C13": {"Vzz_1e21_V_per_m2": -0.39, "asymmetry": 0.94}, "C14": {"Vzz_1e21_V_per_m2": 0.82, "asymmetry": 0.75}, "H1": {"Vzz_1e21_V_per_m2": 2.95, "asymmetry": 0.03, "isotope": "2H", "quadrupole_coupling_size_MHz": 0.204, "highest_NQR_line_MHz": 0.154}, "H2": {"Vzz_1e21_V_per_m2": 2.69, "asymmetry": 0.06, "isotope": "2H", "quadrupole_coupling_size_MHz": 0.186, "highest_NQR_line_MHz": 0.142}, "H3": {"Vzz_1e21_V_per_m2": 3.33, "asymmetry": 0.15, "isotope": "2H", "quadrupole_coupling_size_MHz": 0.23, "highest_NQR_line_MHz": 0.181}, "H4": {"Vzz_1e21_V_per_m2": 2.86, "asymmetry": 0.05, "isotope": "2H", "quadrupole_coupling_size_MHz": 0.197, "highest_NQR_line_MHz": 0.15}, "H5": {"Vzz_1e21_V_per_m2": 2.76, "asymmetry": 0.02, "isotope": "2H", "quadrupole_coupling_size_MHz": 0.191, "highest_NQR_line_MHz": 0.144}, "H6": {"Vzz_1e21_V_per_m2": 2.71, "asymmetry": 0.04, "isotope": "2H", "quadrupole_coupling_size_MHz": 0.187, "highest_NQR_line_MHz": 0.142}, "H7": {"Vzz_1e21_V_per_m2": 2.89, "asymmetry": 0.02, "isotope": "2H", "quadrupole_coupling_size_MHz": 0.2, "highest_NQR_line_MHz": 0.151}, "H8": {"Vzz_1e21_V_per_m2": 2.74, "asymmetry": 0.02, "isotope": "2H", "quadrupole_coupling_size_MHz": 0.19, "highest_NQR_line_MHz": 0.143}, "H9": {"Vzz_1e21_V_per_m2": 2.83, "asymmetry": 0.06, "isotope": "2H", "quadrupole_coupling_size_MHz": 0.195, "highest_NQR_line_MHz": 0.149}, "H10": {"Vzz_1e21_V_per_m2": 2.87, "asymmetry": 0.06, "isotope": "2H", "quadrupole_coupling_size_MHz": 0.198, "highest_NQR_line_MHz": 0.152}, "H11": {"Vzz_1e21_V_per_m2": 2.91, "asymmetry": 0.07, "isotope": "2H", "quadrupole_coupling_size_MHz": 0.201, "highest_NQR_line_MHz": 0.154}, "H12": {"Vzz_1e21_V_per_m2": 2.76, "asymmetry": 0.02, "isotope": "2H", "quadrupole_coupling_size_MHz": 0.191, "highest_NQR_line_MHz": 0.144}, "H13": {"Vzz_1e21_V_per_m2": 2.78, "asymmetry": 0.02, "isotope": "2H", "quadrupole_coupling_size_MHz": 0.192, "highest_NQR_line_MHz": 0.145}, "H14": {"Vzz_1e21_V_per_m2": 2.73, "asymmetry": 0.03, "isotope": "2H", "quadrupole_coupling_size_MHz": 0.189, "highest_NQR_line_MHz": 0.143}, "H15": {"Vzz_1e21_V_per_m2": 2.69, "asymmetry": 0.02, "isotope": "2H", "quadrupole_coupling_size_MHz": 0.186, "highest_NQR_line_MHz": 0.14}, "H16": {"Vzz_1e21_V_per_m2": 2.71, "asymmetry": 0.01, "isotope": "2H", "quadrupole_coupling_size_MHz": 0.187, "highest_NQR_line_MHz": 0.141}, "H17": {"Vzz_1e21_V_per_m2": 2.65, "asymmetry": 0.02, "isotope": "2H", "quadrupole_coupling_size_MHz": 0.183, "highest_NQR_line_MHz": 0.138}, "O1": {"Vzz_1e21_V_per_m2": 16.0, "asymmetry": 0.95, "isotope": "17O", "quadrupole_coupling_size_MHz": 9.92, "highest_NQR_line_MHz": 2.65}, "O2": {"Vzz_1e21_V_per_m2": -22.5, "asymmetry": 0.63, "isotope": "17O", "quadrupole_coupling_size_MHz": 13.9, "highest_NQR_line_MHz": 3.91}, "O3": {"Vzz_1e21_V_per_m2": -22.3, "asymmetry": 0.65, "isotope": "17O", "quadrupole_coupling_size_MHz": 13.8, "highest_NQR_line_MHz": 3.88}, "N1": {"Vzz_1e21_V_per_m2": -10.6, "asymmetry": 0.41, "Vzz_axis": "at 81° to its shortest bond (to N)", "isotope": "14N", "quadrupole_coupling_size_MHz": 5.25, "highest_NQR_line_MHz": 4.48}, "N2": {"Vzz_1e21_V_per_m2": -10.7, "asymmetry": 0.27, "Vzz_axis": "at 45° to its shortest bond (to C)", "isotope": "14N", "quadrupole_coupling_size_MHz": 5.31, "highest_NQR_line_MHz": 4.34}, "N3": {"Vzz_1e21_V_per_m2": -2.45, "asymmetry": 0.07, "Vzz_axis": "at 62° to its shortest bond (to O)", "isotope": "14N", "quadrupole_coupling_size_MHz": 1.21, "highest_NQR_line_MHz": 0.928}}}, "ground_state": {"method": "r²SCAN+rVV10", "program": "dft", "energy_above_hull_meV_per_atom": 279, "magnetic_order": "none"}, "notes_on_the_results": {"notes": ["By Löwdin's projections, N1's p orbital along the axis of Vzz holds 1.61 electrons, and the two across it 1.10 each on average; N2's p orbital along the axis of Vzz holds 1.59 electrons, and the two across it 1.10 each on average; N3's p orbital along the axis of Vzz holds 1.13 electrons, and the two across it 1.06 each on average. These counts move charge from anions to cations, so they compare only between sites with like neighbours, and to about 0.03 electron. In our tests such counts followed large changes of a gradient, but not always those of about 10%.", "Where the asymmetry is near 1, Vzz's sign and axis say little.", "The remaining notes are on the crystal's structure and ground state.", "Its volume ends 8% smaller than in the measured structure from which it began. The calculation leaves out thermal and zero-point expansion.", "In our tests on crystals of molecules, so narrow a gap in r²SCAN+rVV10 was typically 25 to 40% narrower than HSE06's, which may itself be too narrow."]}, "run_times": {"this_property": ["r²SCAN+rVV10 single point with electric field gradients (74 atoms, 72 k-points): 22 s on 16 vCPUs (AMD EPYC).", "r²SCAN+rVV10 single point (74 atoms, 72 k-points): 62 s on 16 vCPUs (Intel Xeon).", "Together these used 22 vCPU-minutes."]}}